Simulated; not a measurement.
{"material": "amorphous Sn₇₈Al₂₂ oxide", "nominal_atomic_percent": {"Al": 7.61, "O": 65.4, "Sn": 26.99}, "how_its_cells_were_made": "The learned potential PET-MAD-S 1.6 cooled 6 melts of about 103 atoms (starting temperature 3200 to 3600 K) at 70 to 78 K/ps, with its pressure corrected to DFT's, to 45% of their starting temperature, and then to 300 K in a few ps. VASP, in r²SCAN+rVV10 without spin, then relaxed each glass's atoms and volume at 0 K. Springs kept the hot anions from pairing. So fast a quench leaves more disorder than a real glass has, and the composition may really crystallise or unmix.", "cell": "Number 1 of 6. One cell's values scatter about the glass's.", "atoms_in_the_cell": {"Al": 8, "O": 66, "Sn": 27}, "structure": {"method": "A learned potential's quench, last relaxed in r²SCAN+rVV10 by our DFT code.", "cubic_cell_side_angstrom": 10.828, "positions_angstrom": {"Al": [[7.43, 3.03, 1.72], [2.42, 0.88, 0.07], [3.61, 0.12, 8.35], [8.99, 4.67, 3.5], [7.47, 10.63, 1.28], [4.4, 7.32, 5.37], [5.86, 1.29, 6.52], [10.37, 4.68, 6.09]], "O": [[5.27, 7.92, 9.39], [2.65, 3.14, 6.91], [5.66, 0.14, 0.99], [3.84, 5.76, 8.5], [2.98, 1.82, 1.35], [1.17, 0.67, 4.8], [2.9, 8.21, 5.01], [1.77, 7.11, 7.5], [0.85, 5.75, 5.32], [7.08, 9.12, 0.27], [5.61, 7.28, 4.09], [2.97, 6.59, 2.96], [6.79, 1.6, 4.97], [8.44, 3.98, 8.95], [4.47, 4.58, 3.36], [5.22, 10.4, 8.92], [7.19, 9.91, 2.92], [1.84, 3.13, 4.23], [0.57, 5.3, 2.65], [6.95, 6.57, 1.96], [9.22, 10.22, 0.67], [7.39, 3.97, 3.35], [3.74, 5.66, 5.67], [2.37, 4.42, 1.02], [6.59, 10.43, 6.37], [8.52, 4.41, 6.29], [7.0, 4.11, 0.34], [1.06, 0.77, 7.56], [4.08, 0.75, 6.75], [10.64, 9.0, 6.62], [4.88, 5.65, 0.39], [0.08, 2.23, 1.85], [2.85, 1.42, 9.3], [9.49, 1.18, 8.95], [0.65, 8.32, 3.88], [1.25, 8.34, 1.49], [0.34, 2.67, 10.26], [4.49, 3.41, 9.25], [10.42, 5.54, 10.66], [3.2, 10.07, 0.26], [10.06, 3.71, 4.49], [6.83, 2.01, 7.94], [6.21, 4.95, 7.92], [8.08, 1.58, 0.91], [5.9, 2.31, 2.29], [4.43, 8.21, 1.67], [10.11, 5.97, 7.5], [9.13, 4.25, 1.71], [4.2, 1.79, 4.15], [9.23, 0.9, 3.5], [8.41, 9.53, 8.51], [9.14, 0.92, 6.31], [9.07, 6.43, 3.67], [10.7, 3.27, 7.16], [2.28, 7.1, 10.05], [2.61, 9.47, 8.62], [4.73, 8.19, 6.84], [5.27, 3.11, 6.1], [0.85, 0.06, 10.72], [8.51, 8.86, 4.85], [10.72, 8.25, 9.57], [7.31, 7.42, 6.95], [3.38, 10.37, 3.29], [1.68, 4.51, 9.09], [9.23, 7.52, 1.21], [8.11, 6.75, 9.67]], "Sn": [[1.04, 7.77, 5.78], [4.92, 6.28, 2.24], [2.71, 8.61, 2.94], [3.53, 7.68, 8.37], [10.14, 10.57, 7.61], [3.39, 4.87, 10.27], [8.78, 2.58, 7.48], [7.99, 10.79, 4.74], [5.72, 3.16, 4.13], [7.49, 7.9, 3.48], [0.59, 6.28, 9.01], [9.98, 1.19, 0.17], [10.7, 7.17, 2.51], [2.39, 5.01, 4.03], [5.1, 9.29, 0.02], [8.3, 5.74, 0.54], [0.45, 4.06, 0.97], [4.28, 4.39, 7.2], [2.73, 1.64, 5.48], [6.45, 9.01, 7.78], [8.04, 5.81, 7.75], [8.84, 8.64, 10.26], [6.47, 3.52, 9.31], [0.02, 1.96, 3.85], [4.39, 0.95, 2.32], [1.32, 2.58, 8.41], [1.56, 9.0, 10.44]]}}, "density": {"method": "The volume that VASP's r²SCAN+rVV10 gave after the learned potential's quench.", "known_error": "It was 4% from the measured density (root mean square) in 45 oxide glasses and dense films.", "g_per_cm3": 5.86}, "thermal_conductivity": {"method": "Calculated by the harmonic theory of Allen and Feldman, in r²SCAN+rVV10 without spin, by our plane-wave PAW DFT code. That relaxed the cell's atoms again at its volume, to 0.003 eV/Å, and found its force constants by perturbation theory, at 500 eV and Γ. They were interpolated to 4×4×4 wavevectors, with the long-ranged forces of the Born charges. A mode's diffusivity sums its couplings to the others by the heat flux, and we gave that sum's delta function a Gaussian's standard deviation of 1.2 meV, which is four spacings of the lower half of the modes. The modes have Bose–Einstein statistics, and the structure is frozen at every temperature. Anharmonicity, the long free paths of sound waves, any electrons' heat and a film's interfaces are left out.", "known_error": "It usually reads low, and it failed its check on films. For about 55 bulk oxide glasses at room temperature, it gave a median 0.8 of the measured value, and 0.65 to 1.1 for eight in ten. About a quarter of those were measured as diffusivities, which we multiplied by our own heat capacities. For 19 oxide and nitride films the median was 0.8 too, but that range was 0.5 to 1.6, and it predicted the changes between one laboratory's films no better than assuming none. In–Zn and In–Ga–Zn oxides read 0.45 to 0.75, and no oxide of Hf or Zr could be checked. Other temperatures are nearly unchecked, and the cold values can be much lower still, as Si₃N₄'s was at 100 K.", "at_300_k_w_per_m_k": 0.782, "along_x_y_and_z_at_300_k_w_per_m_k": [0.829, 0.76, 0.758], "by_temperature_w_per_m_k": {"100 K": 0.403, "150 K": 0.549, "200 K": 0.653, "250 K": 0.728, "300 K": 0.782, "400 K": 0.851, "500 K": 0.889, "600 K": 0.912}}, "dielectric_response": {"method": "Perturbation theory in r²SCAN+rVV10 by our DFT code, on a shifted 2×2×2 mesh, with the ions' part from the harmonic modes at Γ. One soft mode can dominate that part in a cell.", "known_error": "These weren't themselves checked against measurements. In 356 oxide cells both constants were a median 2% above those of a method in VASP, whose static constant erred by about 25% against measured oxides. That one was 1.6 to 1.8 times too high for five of nine films with much La or Zr, and only 0.4 to 0.6 of the four highest measured constants, those of Nb₂O₅, SrTa₂O₆, LaLuO₃ and a bismuth borate.", "electronic_dielectric_constant": 3.92, "static_dielectric_constant": 12.0, "mean_born_charges_e": {"Al": 2.93, "O": -2.01, "Sn": 4.03}}, "run_times": ["r²SCAN+rVV10 relaxation, perturbation theory with a field and Allen–Feldman sums in our DFT code (101 atoms): 558 s on 16 vCPUs (AMD EPYC)."]}